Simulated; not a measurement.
{"formula": "Rb2Cd2Te2Se", "space_group": "C2/m", "property": "band gap", "method": {"name": "HSE06, without phonons or spin–orbit coupling, but for the values that name the coupling", "program": "dft", "known_error": "In our tests on 150 semiconductors to which it gave 1 to 4 eV, HSE06 missed the measured gap by 0.3 eV on average, and was up to about 1 eV too narrow in ionic ones."}, "notes": ["The change that spin–orbit coupling makes to the gap is from HSE06 made self-consistent with it.", "In our tests on 16 gaps under 4 eV, HSE06 with the coupling was 0.2 eV narrower than measured on average, and it can be 1 eV narrower in an ionic crystal."], "structure": {"cell": {"a": 14.83, "b": 4.605, "c": 8.654, "beta": 122.02}, "sites": [["Rb", "4i", 0.4423, 0, 0.6802], ["Cd", "4i", 0.1941, 0, 0.0775], ["Te", "4i", 0.1834, 0, 0.7276], ["Se", "2a", 0, 0, 0]], "relaxed_in": "r²SCAN+rVV10", "starting_structure": "a calculated one from the Alexandria database"}, "values": {"band_gap_eV": 2.22, "gap_type": "direct", "valence_top_at": "Γ", "conduction_bottom_at": "Γ", "least_direct_gap_eV": 2.22, "band_gap_with_spin_orbit_eV": 2.04, "least_direct_gap_with_spin_orbit_eV": 2.04}, "ground_state": {"method": "r²SCAN+rVV10", "program": "dft", "energy_above_hull_meV_per_atom": 20, "band_gap_eV": 1.8, "band_gap_with_spin_orbit_eV": 1.67, "magnetic_order": "none"}, "run_times": {"this_property": ["HSE06 single point with band energies (7 atoms, 45 k-points, bands at 8 k-points): 35 s on 16 vCPUs (Intel Xeon).", "HSE06 single point (7 atoms, 24 k-points): 9 s on 16 vCPUs (Intel Xeon).", "HSE06+SOC single point (7 atoms, 24 k-points): 2.6 min on 16 vCPUs (Intel Xeon).", "Together these used 53 vCPU-minutes."]}}